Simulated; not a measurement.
{"formula": "CdIn2Te4", "space_group": "I-4", "property": "core-level shift in X-ray photoemission", "of": {"line": "In 3d", "reference": "indium, in space group 139"}, "method": {"name": "r²SCAN without spin–orbit coupling, with a core electron taken out of one atom in a supercell of 56 atoms, and the valence electrons relaxed (ΔSCF). Our own script subtracts the reference crystal's result", "program": "VASP 6.6.1, with our DFT code and pydefect 0.10.1 for a charged supercell's images", "known_error": "In our tests on 31 lines of mostly covalent crystals with a gap and no oxygen or halogen, it missed the measured shifts by 0.3 eV on average, usually too high, and by about 0.9 in diamond, AlN and ZnS, while in ionic oxides most shifts were about 1 eV too high."}, "notes": ["The hole leaves the supercell charged. The screening part includes a correction of +0.19 eV for its periodic images, with the electrons' permittivity of 8.4 to 8.5 that our DFT code gives in r²SCAN.", "Counted from the valence band's top, as the known error's measurements of such crystals are too, a shift tells as much of that top as of the atom's charge. Counted from the Fermi level, as most spectra are, the line would lie higher by up to that top's real distance from the conduction band. The top is r²SCAN's, whose error differs between kinds of state, so a small shift between two crystals with unlike tops may be the functional's.", "If the valence band's top is mainly of the p states of Te, spin–orbit coupling would raise it, and the shift with it, by tenths of an eV.", "The sites of In are numbered as the structure lists them, and a value without a site is the mean over its atoms.", "A positive shift is a higher binding energy than the reference's. The initial-state part is from the level's depth in the ground state, and the screening part is positive where the hole is screened less well than in the reference. Satellites, vibrations and surfaces are left out.", "The level's depth is from the crystal's own cell, and the screening part from two runs of the supercell with the same settings, with the hole and without. There the hole's atom is a species of its own, and the others may have softer PAW files.", "The reference was calculated at its measured structure.", "The remaining notes are on the crystal's structure and ground state.", "The gap in r²SCAN+rVV10 is typically 20 to 30% too narrow, by our tests.", "With spin–orbit coupling a gap in r²SCAN+rVV10 is usually too narrow, so it needn't be nearer the real one than the gap without."], "values": {"binding_energy_from_the_valence_band_top_eV": 444.16, "binding_energy_shift_eV": 0.26, "initial_state_part_eV": -0.35, "screening_part_eV": 0.62, "binding_energy_from_the_valence_band_top_by_site_eV": {"In1": 444.14, "In2": 444.18}, "binding_energy_shift_by_site_eV": {"In1": 0.24, "In2": 0.28}, "initial_state_part_by_site_eV": {"In1": -0.37, "In2": -0.33}, "screening_part_by_site_eV": {"In1": 0.62, "In2": 0.62}, "counted_from": "the valence band's top", "reference_counted_from": "the Fermi level"}, "structure": {"cell": {"a": 6.292, "c": 12.475}, "sites": [["Cd", "2a", 0, 0, 0], ["In", "2b", 0, 0, 0.5], ["In", "2c", 0, 0.5, 0.25], ["Te", "8g", 0.2236, 0.2721, 0.6376]], "relaxed_in": "r²SCAN+rVV10", "starting_structure": "a measured one from the Crystallography Open Database"}, "ground_state": {"method": "r²SCAN+rVV10", "program": "our DFT code", "energy_above_hull_meV_per_atom": 0, "magnetic_order": "none"}, "run_times": {"this_property": ["Our DFT code, r²SCAN DFPT permittivity and Born charges with their ground state (7 atoms, 75 k-points, 6×6×6 k-mesh for the density and further k-points of its own for the field's response): 34 s on 16 vCPUs (AMD EPYC).", "pydefect, image-charge correction: 2 s on 4 vCPUs (AMD EPYC).", "Its runs, timed or not, include those on its reference."]}}